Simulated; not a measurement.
{"formula": "MgFe4P12O36", "space_group": "P1", "property": "magnetic moments under pressure", "method": {"name": "r²SCAN+U (U = 2.5 eV on Fe), from cells of slightly less and more volume with the shape and atoms relaxed, at 0 K", "program": "dft", "known_error": "In our tests of r²SCAN on three strongly magnetic metals, the net moment's fall with pressure was within 12% of the measured one in two of them, but three times too small in YFe₂, and in 29 crystals whose d ln m/d ln V was 1 or more, another meta-GGA found no magnetic order in half, and typically differed by a factor of two in the rest."}, "notes": ["The remaining notes are on the crystal's structure and ground state.", "r²SCAN+U can choose the wrong magnetic order, or give one to a crystal that really has none."], "caution": "Some of these results are doubtful; see the notes after them.", "structure": {"cell": {"a": 8.446, "b": 8.535, "c": 8.649, "alpha": 91.36, "beta": 90.59, "gamma": 90.59}, "sites": [["Mg", "1a", -0.0034, 0.0041, 0.0037], ["Fe", "1a", 0.2284, 0.021, 0.7304], ["Fe", "1a", 0.4774, 0.5108, 0.5371], ["Fe", "1a", 0.7063, 0.244, 0.0459], ["Fe", "1a", 0.9734, 0.7207, 0.2418], ["P", "1a", 0.0352, 0.3476, 0.193], ["P", "1a", 0.0529, 0.69, 0.8256], ["P", "1a", 0.1445, 0.0698, 0.338], ["P", "1a", 0.1662, 0.3896, 0.7099], ["P", "1a", 0.3137, 0.5485, 0.1956], ["P", "1a", 0.3769, 0.0565, 0.0848], ["P", "1a", 0.5341, 0.8838, 0.5816], ["P", "1a", 0.5489, 0.5671, 0.9372], ["P", "1a", 0.6474, 0.1734, 0.4441], ["P", "1a", 0.661, 0.8584, 0.077], ["P", "1a", 0.8134, 0.6909, 0.5746], ["P", "1a", 0.8772, 0.1975, 0.7093], ["O", "1a", 0.004, 0.7539, 0.982], ["O", "1a", 0.0383, 0.9663, 0.2372], ["O", "1a", 0.0736, 0.2427, 0.3386], ["O", "1a", 0.1247, 0.5188, 0.8426], ["O", "1a", 0.161, 0.7908, 0.7369], ["O", "1a", 0.1784, 0.0301, 0.499], ["O", "1a", 0.2068, 0.3995, 0.1395], ["O", "1a", 0.2083, 0.6799, 0.241], ["O", "1a", 0.2405, 0.0041, 0.9826], ["O", "1a", 0.2467, 0.256, 0.7826], ["O", "1a", 0.2448, 0.4674, 0.5773], ["O", "1a", 0.309, 0.0948, 0.2519], ["O", "1a", 0.3916, 0.5917, 0.0358], ["O", "1a", 0.4353, 0.4947, 0.3078], ["O", "1a", 0.4488, 0.7435, 0.5148], ["O", "1a", 0.4627, 0.971, 0.714], ["O", "1a", 0.4742, 0.1895, 0.0327], ["O", "1a", 0.4881, 0.9124, 0.1251], ["O", "1a", 0.5009, 0.5295, 0.7749], ["O", "1a", 0.5386, 0.2846, 0.5246], ["O", "1a", 0.5694, 0.0014, 0.4445], ["O", "1a", 0.6204, 0.742, 0.9362], ["O", "1a", 0.6614, 0.4694, 0.0246], ["O", "1a", 0.6982, 0.2016, 0.2833], ["O", "1a", 0.7089, 0.5567, 0.5241], ["O", "1a", 0.7087, 0.8354, 0.6324], ["O", "1a", 0.7373, 0.7754, 0.2065], ["O", "1a", 0.7533, 0.9947, 0.0145], ["O", "1a", 0.752, 0.2569, 0.8129], ["O", "1a", 0.8051, 0.1456, 0.5458], ["O", "1a", 0.8928, 0.6469, 0.7348], ["O", "1a", 0.9376, 0.7455, 0.4683], ["O", "1a", 0.9392, 0.4833, 0.2411], ["O", "1a", 0.9663, 0.2403, 0.0674], ["O", "1a", 0.9767, 0.0665, 0.7722], ["O", "1a", 0.9925, 0.3353, 0.6541]], "relaxed_in": "r²SCAN+U (U = 2.5 eV on Fe)", "starting_structure": "a calculated one from the Materials Project"}, "values": {"log_moment_slope_with_log_volume": 0.0, "hydrostatic_bulk_modulus_GPa": 82.5}, "ground_state": {"method": "r²SCAN+U", "program": "dft", "energy_above_hull_meV_per_atom": 24, "magnetic_order": "ferrimagnetic", "kind_of_order_is_decided_in_this_method": false}, "notes_on_the_results": {"notes": ["Those differ slightly, which adds to the error of any difference between the runs, and can by itself fail a check.", "With 2% less and more volume (steps of 0.02 in ln V), and the shape and atoms relaxed, in the same magnetic order, the pressure changes by +1.72 and −1.58 GPa, which is a bulk modulus of 82.5 GPa. Each 1% of volume changes a by 0.35%, b by 0.28% and c by 0.38%, and the angles too.", "The integral of the spin density's size, which is 0.34 μB per atom, changes by 0.00% when squeezed and by 0.00% when stretched, so d ln m/d ln V is 0.00. The net moment doesn't change.", "The remaining notes are on the crystal's structure and ground state.", "The magnetic order is undecided, since the lowest states are too close to rank with confidence.", "The ground state's Fermi level lies less than 0.1 eV above a gap of about 2.0 eV, with 2 electrons between them for every 53 atoms, and less than 0.1 eV below a gap of about 0.7 eV, with 1 hole between them for every 53 atoms. A functional without exact exchange, or a high symmetry, can spread out a carrier that the real crystal traps.", "The crystal comes out as a metal with its U, which suits insulators: a U favours moments, and an order of charges or orbitals that would open a gap can be missed."]}, "run_times": {"this_property": ["r²SCAN+U relaxation in a fixed cell, 7 runs (53 atoms, 144 k-points, spin-polarised): from 8.7 min to 30 min (both of those: 8 steps) on 16 vCPUs, summing to 2.1 h.", "r²SCAN+U relaxation in a fixed cell, 2 runs (53 atoms, 144 k-points, spin-polarised): 56 min (3 steps) and 4.2 h (10 steps) on 16 vCPUs.", "Together these used 114 vCPU-hours."]}}